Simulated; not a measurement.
{"formula": "Zr3Ru2Ga4", "space_group": "C2/m", "property": "optical response and colour of a metal", "method": {"name": "r²SCAN", "program": "dft", "known_error": "In our tests on 21 metals, its reflectance near 633 nm missed the measured one by 4 percentage points in the median, but by 19 to 28 in copper, TiN and AuAl₂, and in an earlier test by 38 in VN."}, "notes": ["The spectrum is that of independent particles, without local fields or spin–orbit coupling. The free electrons' damping isn't calculated, but taken as 0.1 eV. The transitions between bands are smeared by 0.1 eV, and their lifetimes, which would smooth peaks and dips, are left out.", "A reflectance is a flat surface's at normal incidence, and the colour is that of its mirror reflection in daylight. They and ε are means over polarisations. The film is free-standing and has that mean ε, and the sunlight is AM1.5G. The sphere is far smaller than the wavelength, and a value for a range is a mean over photon energy.", "The lowest plasmon is taken as the first energy at which ε₁ rises through zero with an ε₂ under 2, or under 5 if that zero is sharp. The strongest peak of energy loss can lie far higher. Over 8 eV ε₁ often grazes zero, so the plasmon can be many eV wide, and another zero could have counted. Its energy hasn't been tested against measurement."], "values": {"unscreened_plasma_energy_of_free_electrons_eV": 3.07, "least_unscreened_plasma_energy_over_polarisations_eV": 2.48, "polarisation_of_plasmon_and_onset": "in the direction in which the crystal conducts best", "lowest_plasmon_eV": 16.71, "interband_onset_eV": null, "reflectance_percent": {"450 nm": 50, "550 nm": 52, "633 nm": 54, "650 nm": 54}, "permittivity_at_633_nm": {"ε1": 2.4, "ε2": 22}, "interband_ε2": {"0.5 eV": 53, "0.75 eV": 38, "1 eV": 35, "1.25 eV": 31, "1.5 eV": 26, "2 eV": 22, "3 eV": 15, "5 eV": 9.5}, "colour_CIELAB": {"L*": 77, "a*": 1, "b*": 3, "C*": 3}, "sunlight_absorbed_by_an_opaque_piece_percent": 45, "daylight_through_a_10_nm_film_percent": 23, "width_of_hyperbolic_range_eV": 0.0, "absorption_of_a_small_sphere_in_water_um2_per_um3": {"400 to 700 nm": 14, "700 to 1350 nm": 4.8}, "mean_interband_ε2_from_800_to_2500_nm": 35}, "structure": {"cell": {"a": 10.262, "b": 4.183, "c": 7.999, "beta": 113.55}, "sites": [["Zr", "2a", 0, 0, 0], ["Zr", "4i", 0.3528, 0, 0.319], ["Ru", "4i", 0.3224, 0, 0.6501], ["Ga", "4i", 0.07, 0, 0.3919], ["Ga", "4i", 0.2872, 0, 0.9374]], "relaxed_in": "r²SCAN", "starting_structure": "a calculated one from the Alexandria database"}, "ground_state": {"method": "r²SCAN", "program": "dft", "energy_above_hull_meV_per_atom": 91, "magnetic_order": "none"}, "notes_on_the_results": {"notes": ["The free electrons' plasma energy is 3.07 eV (3.6 along b, 3.0 at 23° from a and 2.5 at 46° from c). The plasmon is given for light polarised in the direction in which the crystal conducts best. That polarisation's ε₁ first rises through zero at 0.82 eV, but with an ε₂ of 37 that is too damped to count as a plasmon. The lowest zero that is sharp, or has little loss, is the plasmon at 16.71 eV.", "For light polarised in the direction in which the crystal conducts best, the ε₂ of the transitions between bands is already over 1 at 0.3 eV, the lowest energy that is looked at, so no onset is given. A clear window, in which it stays under 1 just above the plasmon, is looked for only where the plasmon lies under 5 eV.", "At 633 nm, by axis, ε is −0.75 + 23i at 53° from c, 3.6 + 23i along b and 4.5 + 21i at 29° from a. Depending on the polarisation, the reflectance runs from 52 to 57%, a contrast of 5 points.", "The absorption of a small sphere of it in water has no strong, clear peak between 0.5 and 5 eV, but rises to 53 μm² per μm³ by 5 eV. The sphere's plasmon needs ε₁ near −3.5 and a small ε₂.", "From 3.32 eV to 4.87 eV, ε₁ is negative for one polarisation and positive for another, and that is the widest of several such stretches. But to count as hyperbolic it has to be larger in size than ε₂ in both, and no such range is 0.05 eV wide. Within that stretch it comes nearest at 4.64 eV, where ε is −0.95 + 10i nearly perpendicular to the bc plane and 1.1 + 11i at 9° from c."]}, "run_times": {"this_property": ["r²SCAN single point with independent-particle optics (9 atoms, 432 k-points, 216-point k-mesh for the optics, 133 bands, k·p interpolation between the k-points): 36 s on 16 vCPUs (AMD EPYC)."]}}